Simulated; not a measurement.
{"material": "amorphous Tm₀.₉Ga₀.₁O₁.₅ on GaN", "family": "amorphous insulators on GaN and silicon carbide", "design": {"channel": "GaN", "host": "Tm", "guest": "Ga", "share": 0.1, "nitrogen": 0}, "what": "one periodic stack of partly crystallised Tm₀.₉Ga₀.₁O₁.₅ and GaN(0001), with two interfaces", "formula": "Ga124Tm38H18N120O72", "method": "Quenched from the melt with the learned potential PET-MAD, and partly relaxed in r²SCAN (our DFT code) with the channel's inner planes held. The barriers use this stack's line-up, HSE06 edges for the channel, and dielectric-dependent PBE0 edges for the vibrating glass. The channel is two mirrored halves, whose backs are capped with hydrogen and face each other across a gap.", "check_against_measurements": {"summary": "Barriers for holes were compared with 18 photoemission values from three groups, mostly of simple oxides on GaN. A change of insulator within one group's values was 0.63 eV off, against 1.03 eV for predicting no change, but among the metal oxides alone it was hardly better than predicting no change. Barriers for electrons failed the same check (1.6 eV off, no better than no change), and oxynitrides, the interface's own dipole and the other properties are unchecked.", "properties": {"barrier for holes": {"bar": "missed, with an error in a change of 0.63 eV, where 0.5 was allowed and predicting no change gives 1.03", "least_change_taken_as_resolved": "0.65 eV"}}, "failed": {"barrier for electrons": "an error in a change of 1.63 eV, against a bar of 0.50 and 1.60 for predicting no change"}}, "known_limit": "Against 12 measured cases on GaN and SiC, ten of this method's conduction edges were within about 0.8 eV, as often high as low. MgO's was about 3 eV too low, and that of an oxide of Al and Ti 1.5 eV too high. So a change in the barrier for electrons between insulators was no better than predicting none. Where our DFT code holds a lanthanide's 4f shell in the core, it uses pslibrary's PAW files with an added f projector. That projector was set by agreement with VASP, so a repeat in VASP isn't wholly independent.", "caveats": ["The learned potential treated Tm as Lu. DFT has Tm with its 4f shell in the core, so the edges leave out any 4f levels.", "By our own rule, a cell is partly crystallised if its cations' strongest Bragg peak is over half a perfect crystal's. Glassy ones have 0.15 to 0.4 of it, and some lie between.", "The hybrid's gaps of these glasses can miss those of real films by about 2 eV either way. Silica's is 9.9 eV against a measured 8.9 (Afanas'ev and Stesmans, 2000), and MgO's barriers on GaN are 2.3 eV for holes and 0.1 for electrons, against a measured 1.2 and 2.8 (Supardan and colleagues, 2019)."], "quench_ps": 13.8, "partly_crystallised": true, "strongest_bragg_peak_of_the_cations": 0.541, "barriers_ev": {"electrons": 1.134, "holes": 1.375}, "r2scan_gap_at_one_k_point_ev": 2.08, "largest_force_left_ev_angstrom": 0.059, "structure_from_learned_potential": {"lattice_angstrom": [[9.567, 5.524, 0.0], [-9.567, 5.524, 0.0], [0.0, 0.0, 45.109]], "sites_fractional": [["Ga", 0.9963, 0.4976, 0.6133], ["Ga", 0.1592, 0.8298, 0.6243], ["Ga", 0.9935, 0.9973, 0.6221], ["Ga", 0.1619, 0.3303, 0.622], ["Ga", 0.3313, 0.6676, 0.6219], ["Ga", 0.3249, 0.1617, 0.6222], ["Ga", 0.4922, 0.4982, 0.6231], ["Ga", 0.6599, 0.8335, 0.6216], ["Ga", 0.4998, 0.0053, 0.6248], ["Ga", 0.6585, 0.3334, 0.6215], ["Ga", 0.829, 0.6683, 0.6226], ["Ga", 0.8282, 0.1652, 0.6206], ["N", 0.1632, 0.6666, 0.6078], ["N", 0.3286, 0.9952, 0.6092], ["N", 0.1598, 0.1637, 0.6076], ["N", 0.327, 0.499, 0.6076], ["N", 0.4951, 0.8366, 0.6079], ["N", 0.4916, 0.3314, 0.6076], ["N", 0.6604, 0.6643, 0.6084], ["N", 0.8284, 0.9984, 0.6073], ["N", 0.6629, 0.1689, 0.6075], ["N", 0.8293, 0.5006, 0.6079], ["N", 0.9958, 0.8323, 0.6077], ["N", 0.9969, 0.3315, 0.6064], ["Ga", 0.1687, 0.6693, 0.5638], ["Ga", 0.3334, 0.9993, 0.5655], ["Ga", 0.166, 0.1659, 0.5646], ["Ga", 0.333, 0.4999, 0.5646], ["Ga", 0.4998, 0.8346, 0.5648], ["Ga", 0.4981, 0.3331, 0.5646], ["Ga", 0.6654, 0.6662, 0.5649], ["Ga", 0.8329, 0.9993, 0.5643], ["Ga", 0.6653, 0.1662, 0.5646], ["Ga", 0.8306, 0.5001, 0.5636], ["Ga", 0.0, 0.8336, 0.5648], ["Ga", 0.0002, 0.3314, 0.5631], ["N", 0.0, 0.5, 0.5502], ["N", 0.1667, 0.8333, 0.5502], ["N", 0.0, 0.0, 0.5502], ["N", 0.1667, 0.3333, 0.5502], ["N", 0.3333, 0.6667, 0.5502], ["N", 0.3333, 0.1667, 0.5502], ["N", 0.5, 0.5, 0.5502], ["N", 0.6667, 0.8333, 0.5502], ["N", 0.5, 0.0, 0.5502], ["N", 0.6667, 0.3333, 0.5502], ["N", 0.8333, 0.6667, 0.5502], ["N", 0.8333, 0.1667, 0.5502], ["Ga", 0.0, 0.5, 0.5068], ["Ga", 0.1667, 0.8333, 0.5068], ["Ga", 0.0, 0.0, 0.5068], ["Ga", 0.1667, 0.3333, 0.5068], ["Ga", 0.3333, 0.6667, 0.5068], ["Ga", 0.3333, 0.1667, 0.5068], ["Ga", 0.5, 0.5, 0.5068], ["Ga", 0.6667, 0.8333, 0.5068], ["Ga", 0.5, 0.0, 0.5068], ["Ga", 0.6667, 0.3333, 0.5068], ["Ga", 0.8333, 0.6667, 0.5068], ["Ga", 0.8333, 0.1667, 0.5068], ["N", 0.1667, 0.6667, 0.4926], ["N", 0.3333, 1.0, 0.4926], ["N", 0.1667, 0.1667, 0.4926], ["N", 0.3333, 0.5, 0.4926], ["N", 0.5, 0.8333, 0.4926], ["N", 0.5, 0.3333, 0.4926], ["N", 0.6667, 0.6667, 0.4926], ["N", 0.8333, 1.0, 0.4926], ["N", 0.6667, 0.1667, 0.4926], ["N", 0.8333, 0.5, 0.4926], ["N", 0.0, 0.8333, 0.4926], ["N", 1.0, 0.3333, 0.4926], ["Ga", 0.1667, 0.6667, 0.4493], ["Ga", 0.3333, 1.0, 0.4493], ["Ga", 0.1667, 0.1667, 0.4493], ["Ga", 0.3333, 0.5, 0.4493], ["Ga", 0.5, 0.8333, 0.4493], ["Ga", 0.5, 0.3333, 0.4493], ["Ga", 0.6667, 0.6667, 0.4493], ["Ga", 0.8333, 1.0, 0.4493], ["Ga", 0.6667, 0.1667, 0.4493], ["Ga", 0.8333, 0.5, 0.4493], ["Ga", 0.0, 0.8333, 0.4493], ["Ga", 1.0, 0.3333, 0.4493], ["N", 0.0, 0.5, 0.4351], ["N", 0.1667, 0.8333, 0.4351], ["N", 0.0, 0.0, 0.4351], ["N", 0.1667, 0.3333, 0.4351], ["N", 0.3333, 0.6667, 0.4351], ["N", 0.3333, 0.1667, 0.4351], ["N", 0.5, 0.5, 0.4351], ["N", 0.6667, 0.8333, 0.4351], ["N", 0.5, 0.0, 0.4351], ["N", 0.6667, 0.3333, 0.4351], ["N", 0.8333, 0.6667, 0.4351], ["N", 0.8333, 0.1667, 0.4351], ["Ga", 0.0, 0.5, 0.3917], ["Ga", 0.1667, 0.8333, 0.3917], ["Ga", 0.0, 0.0, 0.3917], ["Ga", 0.1667, 0.3333, 0.3917], ["Ga", 0.3333, 0.6667, 0.3917], ["Ga", 0.3333, 0.1667, 0.3917], ["Ga", 0.5, 0.5, 0.3917], ["Ga", 0.6667, 0.8333, 0.3917], ["Ga", 0.5, 0.0, 0.3917], ["Ga", 0.6667, 0.3333, 0.3917], ["Ga", 0.8333, 0.6667, 0.3917], ["Ga", 0.8333, 0.1667, 0.3917], ["N", 0.1667, 0.6667, 0.3775], ["N", 0.3333, 1.0, 0.3775], ["N", 0.1667, 0.1667, 0.3775], ["N", 0.3333, 0.5, 0.3775], ["N", 0.5, 0.8333, 0.3775], ["N", 0.5, 0.3333, 0.3775], ["N", 0.6667, 0.6667, 0.3775], ["N", 0.8333, 1.0, 0.3775], ["N", 0.6667, 0.1667, 0.3775], ["N", 0.8333, 0.5, 0.3775], ["N", 0.0, 0.8333, 0.3775], ["N", 1.0, 0.3333, 0.3775], ["H", 0.3333, 1.0, 0.3549], ["H", 0.1667, 0.1667, 0.3549], ["H", 0.3333, 0.5, 0.3549], ["H", 0.5, 0.8333, 0.3549], ["H", 0.6667, 0.6667, 0.3549], ["H", 0.6667, 0.1667, 0.3549], ["H", 0.8333, 0.5, 0.3549], ["H", 0.0, 0.8333, 0.3549], ["H", 1.0, 0.3333, 0.3549], ["Ga", 0.0044, 0.4974, 0.0018], ["Ga", 0.1706, 0.8336, 0.0031], ["Ga", 0.0023, 0.0051, 0.0022], ["Ga", 0.1721, 0.3343, 0.9995], ["Ga", 0.3408, 0.6685, 0.004], ["Ga", 0.3308, 0.1625, 0.0014], ["Ga", 0.5036, 0.4998, 0.0001], ["Ga", 0.6725, 0.8356, 0.9984], ["Ga", 0.5026, 0.9997, 0.9991], ["Ga", 0.6643, 0.3336, 0.9999], ["Ga", 0.8383, 0.6667, 0.0005], ["Ga", 0.8386, 0.1691, 0.0002], ["N", 0.1704, 0.6666, 0.0155], ["N", 0.3374, 0.999, 0.015], ["N", 0.1695, 0.1701, 0.0156], ["N", 0.3382, 0.4992, 0.0149], ["N", 0.5086, 0.838, 0.0147], ["N", 0.4981, 0.3325, 0.0145], ["N", 0.6703, 0.6663, 0.0132], ["N", 0.8338, 0.0013, 0.0149], ["N", 0.6689, 0.1678, 0.0133], ["N", 0.8351, 0.4982, 0.014], ["N", 0.0027, 0.835, 0.0145], ["N", 0.0054, 0.3328, 0.0146], ["Ga", 0.1669, 0.6665, 0.0585], ["Ga", 0.3347, 0.0003, 0.0581], ["Ga", 0.1673, 0.1677, 0.0581], ["Ga", 0.3339, 0.4988, 0.058], ["Ga", 0.5024, 0.8353, 0.0577], ["Ga", 0.4999, 0.3335, 0.0577], ["Ga", 0.6668, 0.6669, 0.0571], ["Ga", 0.8326, 0.0, 0.0577], ["Ga", 0.6669, 0.1667, 0.057], ["Ga", 0.8332, 0.4994, 0.0575], ["Ga", 0.9999, 0.8335, 0.058], ["Ga", 0.0009, 0.3327, 0.0577], ["N", 0.0, 0.5, 0.0718], ["N", 0.1667, 0.8333, 0.0718], ["N", 0.0, 0.0, 0.0718], ["N", 0.1667, 0.3333, 0.0718], ["N", 0.3333, 0.6667, 0.0718], ["N", 0.3333, 0.1667, 0.0718], ["N", 0.5, 0.5, 0.0718], ["N", 0.6667, 0.8333, 0.0718], ["N", 0.5, 0.0, 0.0718], ["N", 0.6667, 0.3333, 0.0718], ["N", 0.8333, 0.6667, 0.0718], ["N", 0.8333, 0.1667, 0.0718], ["Ga", 0.0, 0.5, 0.1151], ["Ga", 0.1667, 0.8333, 0.1151], ["Ga", 0.0, 0.0, 0.1151], ["Ga", 0.1667, 0.3333, 0.1151], ["Ga", 0.3333, 0.6667, 0.1151], ["Ga", 0.3333, 0.1667, 0.1151], ["Ga", 0.5, 0.5, 0.1151], ["Ga", 0.6667, 0.8333, 0.1151], ["Ga", 0.5, 0.0, 0.1151], ["Ga", 0.6667, 0.3333, 0.1151], ["Ga", 0.8333, 0.6667, 0.1151], ["Ga", 0.8333, 0.1667, 0.1151], ["N", 0.1667, 0.6667, 0.1293], ["N", 0.3333, 1.0, 0.1293], ["N", 0.1667, 0.1667, 0.1293], ["N", 0.3333, 0.5, 0.1293], ["N", 0.5, 0.8333, 0.1293], ["N", 0.5, 0.3333, 0.1293], ["N", 0.6667, 0.6667, 0.1293], ["N", 0.8333, 1.0, 0.1293], ["N", 0.6667, 0.1667, 0.1293], ["N", 0.8333, 0.5, 0.1293], ["N", 0.0, 0.8333, 0.1293], ["N", 1.0, 0.3333, 0.1293], ["Ga", 0.1667, 0.6667, 0.1727], ["Ga", 0.3333, 1.0, 0.1727], ["Ga", 0.1667, 0.1667, 0.1727], ["Ga", 0.3333, 0.5, 0.1727], ["Ga", 0.5, 0.8333, 0.1727], ["Ga", 0.5, 0.3333, 0.1727], ["Ga", 0.6667, 0.6667, 0.1727], ["Ga", 0.8333, 1.0, 0.1727], ["Ga", 0.6667, 0.1667, 0.1727], ["Ga", 0.8333, 0.5, 0.1727], ["Ga", 0.0, 0.8333, 0.1727], ["Ga", 1.0, 0.3333, 0.1727], ["N", 0.0, 0.5, 0.1869], ["N", 0.1667, 0.8333, 0.1869], ["N", 0.0, 0.0, 0.1869], ["N", 0.1667, 0.3333, 0.1869], ["N", 0.3333, 0.6667, 0.1869], ["N", 0.3333, 0.1667, 0.1869], ["N", 0.5, 0.5, 0.1869], ["N", 0.6667, 0.8333, 0.1869], ["N", 0.5, 0.0, 0.1869], ["N", 0.6667, 0.3333, 0.1869], ["N", 0.8333, 0.6667, 0.1869], ["N", 0.8333, 0.1667, 0.1869], ["Ga", 0.0, 0.5, 0.2303], ["Ga", 0.1667, 0.8333, 0.2303], ["Ga", 0.0, 0.0, 0.2303], ["Ga", 0.1667, 0.3333, 0.2303], ["Ga", 0.3333, 0.6667, 0.2303], ["Ga", 0.3333, 0.1667, 0.2303], ["Ga", 0.5, 0.5, 0.2303], ["Ga", 0.6667, 0.8333, 0.2303], ["Ga", 0.5, 0.0, 0.2303], ["Ga", 0.6667, 0.3333, 0.2303], ["Ga", 0.8333, 0.6667, 0.2303], ["Ga", 0.8333, 0.1667, 0.2303], ["N", 0.1667, 0.6667, 0.2445], ["N", 0.3333, 1.0, 0.2445], ["N", 0.1667, 0.1667, 0.2445], ["N", 0.3333, 0.5, 0.2445], ["N", 0.5, 0.8333, 0.2445], ["N", 0.5, 0.3333, 0.2445], ["N", 0.6667, 0.6667, 0.2445], ["N", 0.8333, 1.0, 0.2445], ["N", 0.6667, 0.1667, 0.2445], ["N", 0.8333, 0.5, 0.2445], ["N", 0.0, 0.8333, 0.2445], ["N", 1.0, 0.3333, 0.2445], ["H", 0.3333, 1.0, 0.2671], ["H", 0.1667, 0.1667, 0.2671], ["H", 0.3333, 0.5, 0.2671], ["H", 0.5, 0.8333, 0.2671], ["H", 0.6667, 0.6667, 0.2671], ["H", 0.6667, 0.1667, 0.2671], ["H", 0.8333, 0.5, 0.2671], ["H", 0.0, 0.8333, 0.2671], ["H", 1.0, 0.3333, 0.2671], ["O", 0.0447, 0.4424, 0.8741], ["Tm", 0.7019, 0.6788, 0.9293], ["Tm", 0.6723, 0.1811, 0.9358], ["O", 0.1298, 0.806, 0.6644], ["Tm", 0.8969, 0.5205, 0.8816], ["O", 0.071, 0.0067, 0.8487], ["O", 0.5991, 0.0562, 0.8455], ["Tm", 0.1875, 0.1912, 0.8739], ["O", 0.3324, 0.6699, 0.6625], ["O", 0.0779, 0.5812, 0.761], ["O", 0.7409, 0.5765, 0.8908], ["O", 0.6624, 0.6416, 0.775], ["Ga", 0.9579, 0.1256, 0.7965], ["O", 0.5557, 0.23, 0.9006], ["Tm", 0.581, 0.3932, 0.866], ["O", 0.5564, 0.7086, 0.9031], ["O", 0.3857, 0.8725, 0.8924], ["Tm", 0.1713, 0.9827, 0.8092], ["Tm", 0.6247, 0.7356, 0.8123], ["O", 0.7885, 0.436, 0.7842], ["O", 0.0831, 0.6864, 0.9081], ["O", 0.6274, 0.3194, 0.96], ["Tm", 0.3744, 0.3624, 0.8108], ["Tm", 0.4022, 0.5545, 0.8736], ["O", 0.239, 0.3753, 0.8459], ["O", 0.9056, 0.4313, 0.7029], ["Tm", 0.4903, 0.8424, 0.6886], ["Tm", 0.6832, 0.9974, 0.7517], ["O", 0.308, 0.1466, 0.6629], ["O", 0.4229, 0.732, 0.8451], ["O", 0.3001, 0.93, 0.779], ["Tm", 0.86, 0.02, 0.9329], ["O", 0.9964, 0.8075, 0.7909], ["O", 0.8876, 0.2259, 0.777], ["O", 0.3864, 0.215, 0.8444], ["O", 0.476, 0.9518, 0.7288], ["Tm", 0.8762, 0.8193, 0.755], ["O", 0.6462, 0.8169, 0.7241], ["O", 0.7383, 0.8486, 0.8503], ["O", 0.1256, 0.3261, 0.7223], ["O", 0.98, 0.9888, 0.6636], ["Ga", 0.0061, 0.649, 0.9454], ["O", 0.8579, 0.6627, 0.9589], ["O", 0.2634, 0.0853, 0.902], ["O", 0.8174, 0.9474, 0.7854], ["O", 0.5901, 0.0925, 0.7824], ["O", 0.9566, 0.9679, 0.7189], ["Tm", 0.4697, 0.3138, 0.6869], ["Tm", 0.9035, 0.8198, 0.8651], ["O", 0.3359, 0.6586, 0.7209], ["Tm", 0.9783, 0.1602, 0.6896], ["O", 0.5144, 0.8002, 0.7828], ["Tm", 0.4478, 0.915, 0.8094], ["Tm", 0.9833, 0.6111, 0.799], ["Tm", 0.7862, 0.8069, 0.6889], ["O", 0.8476, 0.3436, 0.9113], ["O", 0.9128, 0.87, 0.9111], ["Tm", 0.2979, 0.4915, 0.6873], ["Tm", 0.9558, 0.6375, 0.6936], ["O", 0.0247, 0.5083, 0.9609], ["Tm", 0.5868, 0.8804, 0.8751], ["Ga", 0.0964, 0.4079, 0.8369], ["O", 0.8422, 0.1819, 0.6605], ["Tm", 0.6539, 0.4608, 0.7515], ["O", 0.6461, 0.3415, 0.6618], ["Tm", 0.7473, 0.251, 0.8072], ["Tm", 0.1501, 0.9807, 0.6909], ["O", 0.7085, 0.8394, 0.9585], ["Tm", 0.204, 0.7134, 0.8617], ["Tm", 0.3372, 0.8075, 0.9362], ["O", 0.7145, 0.0501, 0.9042], ["O", 0.1327, 0.5743, 0.8222], ["Tm", 0.4469, 0.2856, 0.9331], ["O", 0.5272, 0.0261, 0.6656], ["O", 0.41, 0.385, 0.8956], ["O", 0.3031, 0.1321, 0.9615], ["O", 0.9897, 0.6872, 0.8495], ["O", 0.1957, 0.3639, 0.9586], ["O", 0.1042, 0.808, 0.722], ["Tm", 0.4119, 0.0625, 0.8717], ["O", 0.9417, 0.2241, 0.8313], ["O", 0.0135, 0.1925, 0.9002], ["Tm", 0.2457, 0.769, 0.7438], ["O", 0.5983, 0.2831, 0.7223], ["O", 0.296, 0.1388, 0.7228], ["O", 0.0153, 0.0317, 0.9623], ["O", 0.5035, 0.5012, 0.9563], ["Tm", 0.4769, 0.635, 0.7493], ["Tm", 0.4455, 0.1127, 0.7494], ["O", 0.2675, 0.5482, 0.9109], ["O", 0.1661, 0.8189, 0.9605], ["O", 0.8012, 0.646, 0.724], ["O", 0.6508, 0.8367, 0.6624], ["O", 0.3304, 0.4669, 0.778], ["O", 0.759, 0.3567, 0.8507], ["O", 0.5362, 0.529, 0.8377], ["O", 0.462, 0.4801, 0.6636], ["O", 0.144, 0.3228, 0.6625], ["O", 0.4531, 0.289, 0.7755], ["Ga", 0.3536, 0.5237, 0.9438], ["O", 0.2811, 0.9053, 0.8388], ["Tm", 0.2641, 0.2859, 0.7482], ["Tm", 0.7132, 0.2254, 0.688], ["Tm", 0.8362, 0.2144, 0.8736], ["O", 0.3707, 0.676, 0.9638], ["O", 0.8271, 0.6699, 0.6633], ["O", 0.8482, 0.1813, 0.9592], ["Tm", 0.0541, 0.3826, 0.925], ["Tm", 0.1279, 0.9702, 0.9364], ["O", 0.1404, 0.1586, 0.7908], ["Tm", 0.9772, 0.3759, 0.7408], ["O", 0.4942, 0.9899, 0.9577], ["O", 0.4428, 0.4492, 0.7229], ["O", 0.8133, 0.1522, 0.7202]]}, "structure_after_r2scan": {"lattice_angstrom": [[9.567, 5.524, 0.0], [-9.567, 5.524, 0.0], [0.0, 0.0, 45.109]], "sites_fractional": [["Ga", 0.9987, 0.4996, 0.614], ["Ga", 0.1619, 0.8339, 0.6234], ["Ga", 0.997, 0.0005, 0.6218], ["Ga", 0.1651, 0.3332, 0.6216], ["Ga", 0.3342, 0.671, 0.6212], ["Ga", 0.3291, 0.1652, 0.6218], ["Ga", 0.4951, 0.5004, 0.6224], ["Ga", 0.663, 0.8349, 0.6213], ["Ga", 0.5032, 0.0084, 0.624], ["Ga", 0.6618, 0.3355, 0.621], ["Ga", 0.8326, 0.6705, 0.6227], ["Ga", 0.8308, 0.1663, 0.6209], ["N", 0.1652, 0.6689, 0.6076], ["N", 0.3319, 0.9985, 0.6086], ["N", 0.1634, 0.1667, 0.6074], ["N", 0.3299, 0.5018, 0.6073], ["N", 0.499, 0.8393, 0.6075], ["N", 0.495, 0.334, 0.6072], ["N", 0.6637, 0.6662, 0.6082], ["N", 0.8311, 0.0004, 0.6072], ["N", 0.6671, 0.1716, 0.6072], ["N", 0.8321, 0.5029, 0.6077], ["N", 0.9977, 0.8349, 0.6073], ["N", 0.9989, 0.3333, 0.6065], ["Ga", 0.1687, 0.6693, 0.5639], ["Ga", 0.3338, 0.9998, 0.5654], ["Ga", 0.1663, 0.1662, 0.5646], ["Ga", 0.3332, 0.5001, 0.5646], ["Ga", 0.5005, 0.8352, 0.5647], ["Ga", 0.4985, 0.3333, 0.5645], ["Ga", 0.666, 0.6665, 0.565], ["Ga", 0.8333, 0.9996, 0.5644], ["Ga", 0.666, 0.1665, 0.5645], ["Ga", 0.8312, 0.5006, 0.5638], ["Ga", 0.9999, 0.8338, 0.5647], ["Ga", 0.0001, 0.3315, 0.5634], ["N", 0.0, 0.5, 0.5502], ["N", 0.1667, 0.8333, 0.5502], ["N", 0.0, 0.0, 0.5502], ["N", 0.1667, 0.3333, 0.5502], ["N", 0.3333, 0.6667, 0.5502], ["N", 0.3333, 0.1667, 0.5502], ["N", 0.5, 0.5, 0.5502], ["N", 0.6667, 0.8333, 0.5502], ["N", 0.5, 0.0, 0.5502], ["N", 0.6667, 0.3333, 0.5502], ["N", 0.8333, 0.6667, 0.5502], ["N", 0.8333, 0.1667, 0.5502], ["Ga", 0.0, 0.5, 0.5068], ["Ga", 0.1667, 0.8333, 0.5068], ["Ga", 0.0, 0.0, 0.5068], ["Ga", 0.1667, 0.3333, 0.5068], ["Ga", 0.3333, 0.6667, 0.5068], ["Ga", 0.3333, 0.1667, 0.5068], ["Ga", 0.5, 0.5, 0.5068], ["Ga", 0.6667, 0.8333, 0.5068], ["Ga", 0.5, 0.0, 0.5068], ["Ga", 0.6667, 0.3333, 0.5068], ["Ga", 0.8333, 0.6667, 0.5068], ["Ga", 0.8333, 0.1667, 0.5068], ["N", 0.1667, 0.6667, 0.4926], ["N", 0.3333, 1.0, 0.4926], ["N", 0.1667, 0.1667, 0.4926], ["N", 0.3333, 0.5, 0.4926], ["N", 0.5, 0.8333, 0.4926], ["N", 0.5, 0.3333, 0.4926], ["N", 0.6667, 0.6667, 0.4926], ["N", 0.8333, 1.0, 0.4926], ["N", 0.6667, 0.1667, 0.4926], ["N", 0.8333, 0.5, 0.4926], ["N", 0.0, 0.8333, 0.4926], ["N", 1.0, 0.3333, 0.4926], ["Ga", 0.1667, 0.6667, 0.4493], ["Ga", 0.3333, 1.0, 0.4493], ["Ga", 0.1667, 0.1667, 0.4493], ["Ga", 0.3333, 0.5, 0.4493], ["Ga", 0.5, 0.8333, 0.4493], ["Ga", 0.5, 0.3333, 0.4493], ["Ga", 0.6667, 0.6667, 0.4493], ["Ga", 0.8333, 1.0, 0.4493], ["Ga", 0.6667, 0.1667, 0.4493], ["Ga", 0.8333, 0.5, 0.4493], ["Ga", 0.0, 0.8333, 0.4493], ["Ga", 1.0, 0.3333, 0.4493], ["N", 0.0, 0.5, 0.4351], ["N", 0.1667, 0.8333, 0.4351], ["N", 0.0, 0.0, 0.4351], ["N", 0.1667, 0.3333, 0.4351], ["N", 0.3333, 0.6667, 0.4351], ["N", 0.3333, 0.1667, 0.4351], ["N", 0.5, 0.5, 0.4351], ["N", 0.6667, 0.8333, 0.4351], ["N", 0.5, 0.0, 0.4351], ["N", 0.6667, 0.3333, 0.4351], ["N", 0.8333, 0.6667, 0.4351], ["N", 0.8333, 0.1667, 0.4351], ["Ga", 0.0, 0.5, 0.3917], ["Ga", 0.1667, 0.8333, 0.3917], ["Ga", 0.0, 0.0, 0.3917], ["Ga", 0.1667, 0.3333, 0.3917], ["Ga", 0.3333, 0.6667, 0.3917], ["Ga", 0.3333, 0.1667, 0.3917], ["Ga", 0.5, 0.5, 0.3917], ["Ga", 0.6667, 0.8333, 0.3917], ["Ga", 0.5, 0.0, 0.3917], ["Ga", 0.6667, 0.3333, 0.3917], ["Ga", 0.8333, 0.6667, 0.3917], ["Ga", 0.8333, 0.1667, 0.3917], ["N", 0.1667, 0.6667, 0.3775], ["N", 0.3333, 1.0, 0.3775], ["N", 0.1667, 0.1667, 0.3775], ["N", 0.3333, 0.5, 0.3775], ["N", 0.5, 0.8333, 0.3775], ["N", 0.5, 0.3333, 0.3775], ["N", 0.6667, 0.6667, 0.3775], ["N", 0.8333, 1.0, 0.3775], ["N", 0.6667, 0.1667, 0.3775], ["N", 0.8333, 0.5, 0.3775], ["N", 0.0, 0.8333, 0.3775], ["N", 1.0, 0.3333, 0.3775], ["H", 0.3333, 1.0, 0.3549], ["H", 0.1667, 0.1667, 0.3549], ["H", 0.3333, 0.5, 0.3549], ["H", 0.5, 0.8333, 0.3549], ["H", 0.6667, 0.6667, 0.3549], ["H", 0.6667, 0.1667, 0.3549], ["H", 0.8333, 0.5, 0.3549], ["H", 0.0, 0.8333, 0.3549], ["H", 1.0, 0.3333, 0.3549], ["Ga", 0.0029, 0.4944, 0.0019], ["Ga", 0.1704, 0.8315, 0.0032], ["Ga", 0.0011, 0.0027, 0.0016], ["Ga", 0.1699, 0.3312, 0.9997], ["Ga", 0.3397, 0.6665, 0.0047], ["Ga", 0.3272, 0.1573, 0.0011], ["Ga", 0.5021, 0.497, 0.9999], ["Ga", 0.6708, 0.8329, 0.9979], ["Ga", 0.5008, 0.9966, 0.999], ["Ga", 0.6621, 0.3315, 0.9997], ["Ga", 0.8375, 0.6655, 0.0003], ["Ga", 0.8375, 0.167, 0.9998], ["N", 0.1687, 0.6636, 0.0157], ["N", 0.3367, 0.9965, 0.0153], ["N", 0.1675, 0.1671, 0.0155], ["N", 0.337, 0.4965, 0.0151], ["N", 0.508, 0.8362, 0.0149], ["N", 0.4952, 0.329, 0.0143], ["N", 0.6692, 0.6639, 0.0132], ["N", 0.8329, 0.9992, 0.0146], ["N", 0.6679, 0.166, 0.0131], ["N", 0.8339, 0.4964, 0.0139], ["N", 0.0024, 0.8333, 0.0145], ["N", 0.004, 0.3304, 0.0147], ["Ga", 0.1666, 0.6661, 0.0586], ["Ga", 0.3347, 0.0002, 0.0581], ["Ga", 0.1669, 0.1673, 0.058], ["Ga", 0.3337, 0.4983, 0.058], ["Ga", 0.5027, 0.8355, 0.0577], ["Ga", 0.4992, 0.333, 0.0575], ["Ga", 0.6667, 0.6667, 0.057], ["Ga", 0.8326, 0.9999, 0.0574], ["Ga", 0.6668, 0.1664, 0.0568], ["Ga", 0.8329, 0.4993, 0.0574], ["Ga", 0.9999, 0.8336, 0.0578], ["Ga", 0.0006, 0.3323, 0.0577], ["N", 0.0, 0.5, 0.0718], ["N", 0.1667, 0.8333, 0.0718], ["N", 0.0, 0.0, 0.0718], ["N", 0.1667, 0.3333, 0.0718], ["N", 0.3333, 0.6667, 0.0718], ["N", 0.3333, 0.1667, 0.0718], ["N", 0.5, 0.5, 0.0718], ["N", 0.6667, 0.8333, 0.0718], ["N", 0.5, 0.0, 0.0718], ["N", 0.6667, 0.3333, 0.0718], ["N", 0.8333, 0.6667, 0.0718], ["N", 0.8333, 0.1667, 0.0718], ["Ga", 0.0, 0.5, 0.1151], ["Ga", 0.1667, 0.8333, 0.1151], ["Ga", 0.0, 0.0, 0.1151], ["Ga", 0.1667, 0.3333, 0.1151], ["Ga", 0.3333, 0.6667, 0.1151], ["Ga", 0.3333, 0.1667, 0.1151], ["Ga", 0.5, 0.5, 0.1151], ["Ga", 0.6667, 0.8333, 0.1151], ["Ga", 0.5, 0.0, 0.1151], ["Ga", 0.6667, 0.3333, 0.1151], ["Ga", 0.8333, 0.6667, 0.1151], ["Ga", 0.8333, 0.1667, 0.1151], ["N", 0.1667, 0.6667, 0.1293], ["N", 0.3333, 1.0, 0.1293], ["N", 0.1667, 0.1667, 0.1293], ["N", 0.3333, 0.5, 0.1293], ["N", 0.5, 0.8333, 0.1293], ["N", 0.5, 0.3333, 0.1293], ["N", 0.6667, 0.6667, 0.1293], ["N", 0.8333, 1.0, 0.1293], ["N", 0.6667, 0.1667, 0.1293], ["N", 0.8333, 0.5, 0.1293], ["N", 0.0, 0.8333, 0.1293], ["N", 1.0, 0.3333, 0.1293], ["Ga", 0.1667, 0.6667, 0.1727], ["Ga", 0.3333, 1.0, 0.1727], ["Ga", 0.1667, 0.1667, 0.1727], ["Ga", 0.3333, 0.5, 0.1727], ["Ga", 0.5, 0.8333, 0.1727], ["Ga", 0.5, 0.3333, 0.1727], ["Ga", 0.6667, 0.6667, 0.1727], ["Ga", 0.8333, 1.0, 0.1727], ["Ga", 0.6667, 0.1667, 0.1727], ["Ga", 0.8333, 0.5, 0.1727], ["Ga", 0.0, 0.8333, 0.1727], ["Ga", 1.0, 0.3333, 0.1727], ["N", 0.0, 0.5, 0.1869], ["N", 0.1667, 0.8333, 0.1869], ["N", 0.0, 0.0, 0.1869], ["N", 0.1667, 0.3333, 0.1869], ["N", 0.3333, 0.6667, 0.1869], ["N", 0.3333, 0.1667, 0.1869], ["N", 0.5, 0.5, 0.1869], ["N", 0.6667, 0.8333, 0.1869], ["N", 0.5, 0.0, 0.1869], ["N", 0.6667, 0.3333, 0.1869], ["N", 0.8333, 0.6667, 0.1869], ["N", 0.8333, 0.1667, 0.1869], ["Ga", 0.0, 0.5, 0.2303], ["Ga", 0.1667, 0.8333, 0.2303], ["Ga", 0.0, 0.0, 0.2303], ["Ga", 0.1667, 0.3333, 0.2303], ["Ga", 0.3333, 0.6667, 0.2303], ["Ga", 0.3333, 0.1667, 0.2303], ["Ga", 0.5, 0.5, 0.2303], ["Ga", 0.6667, 0.8333, 0.2303], ["Ga", 0.5, 0.0, 0.2303], ["Ga", 0.6667, 0.3333, 0.2303], ["Ga", 0.8333, 0.6667, 0.2303], ["Ga", 0.8333, 0.1667, 0.2303], ["N", 0.1667, 0.6667, 0.2445], ["N", 0.3333, 1.0, 0.2445], ["N", 0.1667, 0.1667, 0.2445], ["N", 0.3333, 0.5, 0.2445], ["N", 0.5, 0.8333, 0.2445], ["N", 0.5, 0.3333, 0.2445], ["N", 0.6667, 0.6667, 0.2445], ["N", 0.8333, 1.0, 0.2445], ["N", 0.6667, 0.1667, 0.2445], ["N", 0.8333, 0.5, 0.2445], ["N", 0.0, 0.8333, 0.2445], ["N", 1.0, 0.3333, 0.2445], ["H", 0.3333, 1.0, 0.2671], ["H", 0.1667, 0.1667, 0.2671], ["H", 0.3333, 0.5, 0.2671], ["H", 0.5, 0.8333, 0.2671], ["H", 0.6667, 0.6667, 0.2671], ["H", 0.6667, 0.1667, 0.2671], ["H", 0.8333, 0.5, 0.2671], ["H", 0.0, 0.8333, 0.2671], ["H", 1.0, 0.3333, 0.2671], ["O", 0.0545, 0.4595, 0.8749], ["Tm", 0.6971, 0.6731, 0.9289], ["Tm", 0.6685, 0.177, 0.9364], ["O", 0.1345, 0.8176, 0.6632], ["Tm", 0.8938, 0.522, 0.8821], ["O", 0.063, 0.0041, 0.8479], ["O", 0.5954, 0.0537, 0.848], ["Tm", 0.1758, 0.1821, 0.8751], ["O", 0.3403, 0.6789, 0.6615], ["O", 0.0889, 0.6031, 0.7588], ["O", 0.731, 0.5688, 0.8904], ["O", 0.676, 0.6649, 0.7749], ["Ga", 0.9741, 0.1517, 0.7961], ["O", 0.5478, 0.2203, 0.9014], ["Tm", 0.5733, 0.3823, 0.8672], ["O", 0.5494, 0.6994, 0.903], ["O", 0.3778, 0.8588, 0.8917], ["Tm", 0.1812, 0.994, 0.8101], ["Tm", 0.5769, 0.6984, 0.8132], ["O", 0.7991, 0.4566, 0.7833], ["O", 0.0754, 0.6928, 0.9088], ["O", 0.6218, 0.3155, 0.96], ["Tm", 0.3661, 0.3508, 0.812], ["Tm", 0.3886, 0.5409, 0.8754], ["O", 0.2275, 0.3656, 0.8467], ["O", 0.9254, 0.445, 0.6993], ["Tm", 0.5011, 0.8528, 0.6876], ["Tm", 0.694, 0.0121, 0.751], ["O", 0.3193, 0.1574, 0.6622], ["O", 0.4145, 0.717, 0.8451], ["O", 0.3174, 0.9529, 0.779], ["Tm", 0.8553, 0.0158, 0.9322], ["O", 0.0099, 0.8246, 0.7899], ["O", 0.9275, 0.276, 0.7789], ["O", 0.3762, 0.2002, 0.8442], ["O", 0.495, 0.973, 0.7276], ["Tm", 0.8826, 0.8397, 0.7562], ["O", 0.6645, 0.8359, 0.7235], ["O", 0.7184, 0.8295, 0.8467], ["O", 0.1459, 0.3452, 0.7217], ["O", 0.989, 0.9985, 0.6629], ["Ga", 0.0048, 0.6438, 0.9463], ["O", 0.8587, 0.6641, 0.9587], ["O", 0.2531, 0.0735, 0.9023], ["O", 0.8401, 0.986, 0.7811], ["O", 0.6089, 0.1108, 0.7825], ["O", 0.9751, 0.9819, 0.718], ["Tm", 0.4805, 0.3248, 0.6869], ["Tm", 0.8921, 0.8146, 0.8624], ["O", 0.3506, 0.6745, 0.7198], ["Tm", 0.9906, 0.1714, 0.6902], ["O", 0.5159, 0.8133, 0.7816], ["Tm", 0.4608, 0.9332, 0.8093], ["Tm", 0.994, 0.6265, 0.7979], ["Tm", 0.8018, 0.8192, 0.6885], ["O", 0.8417, 0.3378, 0.9101], ["O", 0.8997, 0.8637, 0.9091], ["Tm", 0.3067, 0.5017, 0.6867], ["Tm", 0.9734, 0.6538, 0.6943], ["O", 0.0188, 0.5, 0.9609], ["Tm", 0.58, 0.8691, 0.8748], ["Ga", 0.0891, 0.4056, 0.8384], ["O", 0.8469, 0.1811, 0.6608], ["Tm", 0.6651, 0.4811, 0.7517], ["O", 0.6522, 0.3451, 0.661], ["Tm", 0.7663, 0.2764, 0.8059], ["Tm", 0.1642, 0.9952, 0.691], ["O", 0.7031, 0.8343, 0.9581], ["Tm", 0.2002, 0.7067, 0.8608], ["Tm", 0.3347, 0.7984, 0.9361], ["O", 0.704, 0.0401, 0.9045], ["O", 0.1276, 0.5679, 0.8209], ["Tm", 0.4351, 0.2739, 0.9339], ["O", 0.5363, 0.0336, 0.6642], ["O", 0.3958, 0.3694, 0.896], ["O", 0.2924, 0.1171, 0.9616], ["O", 0.9853, 0.6847, 0.8485], ["O", 0.1903, 0.3558, 0.9588], ["O", 0.1358, 0.8285, 0.7203], ["Tm", 0.402, 0.0509, 0.8729], ["O", 0.9338, 0.224, 0.8326], ["O", 0.0056, 0.1872, 0.9001], ["Tm", 0.2683, 0.7888, 0.7444], ["O", 0.6164, 0.3034, 0.7224], ["O", 0.3142, 0.1621, 0.7221], ["O", 0.0081, 0.0201, 0.9616], ["O", 0.4986, 0.4941, 0.9564], ["Tm", 0.4959, 0.6558, 0.7478], ["Tm", 0.4618, 0.1317, 0.7494], ["O", 0.2627, 0.546, 0.913], ["O", 0.1661, 0.8109, 0.9613], ["O", 0.8188, 0.665, 0.7243], ["O", 0.6572, 0.8371, 0.6618], ["O", 0.3724, 0.4973, 0.7812], ["O", 0.7548, 0.3566, 0.8507], ["O", 0.5215, 0.5119, 0.8401], ["O", 0.4657, 0.484, 0.6626], ["O", 0.1508, 0.3319, 0.662], ["O", 0.4645, 0.3027, 0.7754], ["Ga", 0.3479, 0.5172, 0.9454], ["O", 0.2797, 0.9007, 0.8377], ["Tm", 0.285, 0.3072, 0.7483], ["Tm", 0.7261, 0.2384, 0.6883], ["Tm", 0.8103, 0.203, 0.8725], ["O", 0.3708, 0.6722, 0.9648], ["O", 0.8366, 0.6758, 0.6632], ["O", 0.8474, 0.1797, 0.9588], ["Tm", 0.0471, 0.3749, 0.9246], ["Tm", 0.1147, 0.9505, 0.9357], ["O", 0.1566, 0.1804, 0.7912], ["Tm", 0.9972, 0.3981, 0.7392], ["O", 0.4913, 0.9848, 0.9577], ["O", 0.4595, 0.468, 0.7228], ["O", 0.833, 0.1754, 0.7216]]}, "definitions": "The barrier for holes is the channel's valence edge less the insulator's, and that for electrons is the insulator's conduction edge less the channel's. By our own rule, the glass's valence edge passes over one filled level for every 20 anions, which in oxides usually puts it 0.2 to 0.7 eV under the highest, and with nitrogen can put it further. Its conduction edge passes over up to as many empty levels that are spread over fewer than ten atoms.", "run_times": ["r²SCAN and HSE06 on the channel's crystal in our DFT code (4 atoms): 11 s on 16 vCPUs (Intel Xeon).", "melt, quench and vibrations of the glass with PET-MAD, 6 runs (100 atoms): 1,895 to 3,968 s each on 4 vCPUs (AMD EPYC).", "r²SCAN relaxation of the glass in our DFT code, 6 runs (100 atoms): 242 to 997 s each on 16 vCPUs (AMD EPYC, Intel Xeon).", "levels of the glass in our DFT code, once with HSE06 and twice with dielectric-dependent PBE0, 6 runs (100 atoms): 244 to 625 s each on 16 vCPUs (AMD EPYC, Intel Xeon).", "melt and quench of the insulator on the channel with PET-MAD, 10 runs (282 atoms): 1,004 to 2,566 s each on 16 vCPUs (AMD EPYC, Intel Xeon).", "r²SCAN relaxation of the stack in our DFT code, 10 runs (372 atoms): 448 to 1,087 s each on 16 vCPUs (AMD EPYC, Intel Xeon)."]}